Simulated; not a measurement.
{"formula": "K3Y(BO3)2", "space_group": "Pnnm", "property": "band gap under pressure", "method": {"name": "r²SCAN, from cells of slightly less and more volume with the shape and atoms relaxed, at 0 K", "program": "dft", "known_error": "In our tests of r²SCAN on nine mostly stiff crystals without moments, the gap's dE/d ln V was on average 1.0 eV from the measured one and its dE/dP 7 meV per GPa, though a soft crystal's error per GPa can be many times that."}, "notes": ["The remaining notes are on the crystal's structure and ground state.", "The gap in r²SCAN is typically 20 to 30% too narrow, by our tests."], "structure": {"cell": {"a": 6.8, "b": 9.366, "c": 5.533}, "sites": [["K", "2a", 0, 0, 0], ["K", "4g", 0.2286, 0.3322, 0], ["Y", "2d", 0, 0.5, 0.5], ["B", "4g", 0.2366, 0.666, 0], ["O", "4g", 0.3071, 0.8046, 0], ["O", "8h", 0.2002, 0.5968, 0.2164]], "relaxed_in": "r²SCAN", "starting_structure": "a calculated one from the Materials Project"}, "values": {"gap_slope_with_pressure_meV_per_GPa": 78.5, "gap_slope_with_log_volume_eV": -5.29, "least_direct_gap_slope_with_log_volume_eV": -5.29, "hydrostatic_bulk_modulus_GPa": 67.3}, "ground_state": {"method": "r²SCAN", "program": "dft", "energy_above_hull_meV_per_atom": 0, "band_gap_eV": 3.75, "magnetic_order": "none"}, "notes_on_the_results": {"notes": ["With 2% less and more volume (steps of 0.02 in ln V), and the shape and atoms relaxed, the pressure changes by +1.42 and −1.28 GPa, which is a bulk modulus of 67.3 GPa. Each 1% of volume changes a by 0.76%, b by 0.05% and c by 0.19%.", "The r²SCAN gap changes by +107 meV when squeezed and by −104 meV when stretched, so dE/d ln V is −5.29 eV and dE/dP is 78.5 meV per GPa.", "The gap stays direct, so the least direct gap has nearly the same slope."]}, "run_times": {"this_property": ["r²SCAN relaxation in a fixed cell, 6 runs (24 atoms, 120 k-points): from 14 s (3 steps) to 18 s (4 steps) on 16 vCPUs (AMD EPYC), summing to 99 s.", "r²SCAN single point with band energies, 3 runs (24 atoms, 36 k-points, bands at 50 k-points): 9 to 10 s each on 16 vCPUs (AMD EPYC), summing to 28 s.", "Together these used 34 vCPU-minutes."]}}